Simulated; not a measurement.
{"formula": "Pu7AsCl12", "space_group": "R-3", "property": "relaxed structure and formation energy", "method": {"name": "r²SCAN+U (U = 1 eV on Pu)", "program": "dft", "known_error": "On 18 oxides and halides of Np and Pu in our tests, each left out of the fit of its elements' energies, it missed measured formation enthalpies by 0.04 eV per atom on average, but, partly against estimated enthalpies, it put some halides 0.05 to 0.27 too low."}, "notes": ["A learned potential took the relaxation's first steps, and DFT finished it. No distortion of lower symmetry was looked for, except any that an order of spins or orbitals brings, so the crystal may be unstable against one.", "The values with spin–orbit coupling rest on a further run, with no atom moved and the spins started along c. All the others leave it out.", "The hull is built from a list of measured and predicted phases of these elements, in the same method. Most of those were relaxed by a learned potential and then loosely by DFT, which in a few left the potential's cell as it was.", "The energies of the metals with a U, and of O₂, F₂ and Cl₂, each have a shift that is fitted to measured formation enthalpies.", "The density takes Pu's mass number as 244.", "A label such as Pu1 counts that element's sites, in the structure's order.", "The formation energy is relative to Pu's fitted energy, black As (not its usual form) and Cl₂'s fitted energy.", "Our list of phases has no other structure of this formula, so none was compared.", "The moments on plutonium are the spins alone, without the orbital moment, which opposes the spin and is usually as large or larger. The real moments on plutonium, and their order, may be quite different, and in many such metals they vanish. With five 5f electrons plutonium's real moment is about 1 μB at most, and with six it is zero, so a larger spin here doesn't mean a larger real moment.", "Plutonium has no stable isotope, so this crystal is radioactive.", "The formation energy isn't corrected for spin–orbit coupling.", "r²SCAN+U can choose the wrong magnetic order, or give one to a crystal that really has none."], "caution": "Some of these results are doubtful; see the notes after them.", "values": {"formation_energy_eV_per_atom": -2.166, "energy_above_hull_meV_per_atom": 36, "band_gap_eV": 0.0, "states_at_fermi_level_per_eV_per_atom": 0.37, "unenhanced_sommerfeld_coefficient_mJ_per_K2_per_mol_of_atoms": 0.86, "density_g_per_cm3": 5.51, "volume_Å3_per_atom": 33.27, "magnetic_order": "ferromagnetic", "kind_of_order_is_decided_in_this_method": true, "net_moment_μB_per_formula_unit": 41.0, "band_gap_with_spin_orbit_eV": 0.0, "states_at_fermi_level_with_spin_orbit_per_eV_per_atom": 0.73, "dimensions_of_bonding": 3, "is_polar": false, "nearest_neighbours_Å": {"Pu–Cl": 2.85, "Pu–As": 2.94}, "neighbours": {"Pu1": "6 Cl at 2.87 Å [PuCl₆ octahedron, angles 85 to 95°]", "Pu2": "5 Cl at 2.85 to 2.90 Å and 1 As at 2.94 Å [PuCl₅As octahedron, angles 83 to 99°]", "As": "6 Pu at 2.94 Å", "Cl1": "3 Pu (1 at 2.85, 1 at 2.88 and 1 at 2.90 Å)", "Cl2": "3 Pu (2 at 2.87 and 1 at 2.90 Å)"}, "lowest_mixture_of_other_formulas": [{"formula": "Pu2Cl5", "space_group": "C2/c", "share_of_atoms": 0.7, "formation_energy_eV_per_atom": -2.451, "structure_is_from": "OQMD"}, {"formula": "Pu2AsCl2", "space_group": "P-3m1", "share_of_atoms": 0.25, "formation_energy_eV_per_atom": -1.942, "structure_is_from": "Alexandria"}, {"formula": "Pu", "share_of_atoms": 0.05}], "energy_above_that_mixture_meV_per_atom": 36}, "structure": {"cell": {"a": 14.917, "c": 10.36}, "sites": [["Pu", "3a", 0, 0, 0], ["Pu", "18f", 0.0362, 0.1771, 0.3376], ["As", "3b", 0, 0, 0.5], ["Cl", "18f", 0.0279, 0.5797, 0.1548], ["Cl", "18f", 0.0353, 0.1642, 0.8263]], "relaxed_in": "r²SCAN+U (U = 1 eV on Pu)", "before_relaxation": {"source": "a calculated one from the Alexandria database", "left_out_as_compressed": true, "compared_with": "the relaxed cell, which is over 3% larger"}}, "notes_on_the_results": {"notes": ["The states at the Fermi level are averaged over about 0.1 eV. Its bands overlap so little that this average may be what gives it most of them, so they and the Sommerfeld coefficient are only rough.", "Through its 6 Cl, Pu1 shares edges with 6 Pu. Through its 1 As and 5 Cl, Pu2 shares edges with 6 Pu, and corners with 3 Pu (Pu–Cl/As–Pu 170 to 180°).", "The lowest calculated mixture of competing phases rests on the fitted energy of Pu, with which that metal's compounds can be off by 1 eV for each of its atoms. Alloys and other metal-rich compounds of Pu are left out in r²SCAN+U, and one of them might lower the mixture.", "Occupations of the f shells' natural orbitals, out of 1 for each spin, with U = 1 eV on Pu: Pu1, majority 1.00, 0.99 × 2, 0.97, 0.94 × 2, 0.03 and minority 0.02 × 3, 0.01 × 2, 0.00 × 2; Pu2, majority 0.99 × 3, 0.98 × 2, 0.76, 0.04 and minority 0.02 × 3, 0.01 × 3, 0.00. These 5f orbitals are found without spin–orbit coupling, which would mix them, so the real states are combinations of them.", "The electrons with a U may settle in several states, and this is the lowest that a search found in this cell.", "Any gap is under 0.05 eV, as the valence and conduction bands touch or nearly do. They are at most 0.03 eV apart.", "Spin–orbit coupling's change in the states at the Fermi level is so large that it may come from a sharp peak in the density of states, and is then unreliable.", "The crystal comes out as a metal with its U, which suits insulators: a U favours moments, and an order of charges or orbitals that would open a gap can be missed."]}, "run_times": {"relaxation_and_ground_state": ["The learned potential PET-OMat, first guess at the structure, which DFT may not use (20 atoms): 11 s on 4 vCPUs (AMD EPYC).", "r²SCAN+U single point, 4 runs (20 atoms, spin-polarised): from 83 s (2×2×2 k-mesh, light settings) to 25 min (3×3×3 k-mesh) on 4 vCPUs (Intel Xeon), summing to 38 min.", "r²SCAN+U single point, 12 runs (spin-polarised): from 2.0 min (20 atoms, 4×4×4 k-mesh, light settings) to 39 min (40 atoms, 3×3×3 k-mesh, light settings) on 16 vCPUs, summing to 1.7 h.", "r²SCAN+U single point (80 atoms, 16 k-points, spin-polarised, light settings): 40 min on 32 vCPUs (Intel Xeon).", "r²SCAN+U search for the lowest filling of the orbitals, 2 runs (20 atoms, 4 k-points, spin-polarised, light settings): 2.9 to 8.3 min each on 4 vCPUs (Intel Xeon).", "r²SCAN+U relaxation, with its SCF unconverged (20 atoms, 80 k-points, spin-polarised, 1 step): 8.0 min on 16 vCPUs (Intel Xeon).", "r²SCAN+U relaxation (20 atoms, 80 k-points, spin-polarised, 6 steps): 27 min on 32 vCPUs (Intel Xeon).", "r²SCAN+U single point, with its SCF unconverged, 2 runs (40 atoms, 80 k-points, spin-polarised): 48 to 61 min each on 32 vCPUs (Intel Xeon).", "r²SCAN+U single point, out of memory (40 atoms, 80 k-points, spin-polarised): 5 s on 32 vCPUs (Intel Xeon).", "r²SCAN+U single point with band energies, 3 runs (20 atoms, 160 k-points, spin-polarised): from 5.0 min (bands at 84 k-points) to 6.6 min (bands at 57 k-points) on 16 vCPUs (Intel Xeon), summing to 17 min.", "r²SCAN+U single point with density of states (20 atoms, 28 k-points, 224-point k-mesh for the density of states, spin-polarised): 2.3 min on 16 vCPUs (Intel Xeon).", "r²SCAN+U+SOC single point with density of states (20 atoms, 28 k-points, 224-point k-mesh for the density of states): 45 min on 16 vCPUs (Intel Xeon).", "Together these used 144 vCPU-hours."]}}